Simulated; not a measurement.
{"formula": "La4MgPt", "space_group": "F-43m", "property": "electric field gradients and quadrupole couplings", "method": {"name": "r²SCAN", "program": "dft", "known_error": "These runs use's own PAW data, which differ from the ground state's."}, "notes": ["The gradients are for atoms at rest. Vzz is the tensor's principal value of largest size. A coupling is the size of eQVzz/h, for the isotope's tabulated quadrupole moment Q (Stone, IAEA, INDC(NDS)-0833, 2021). A site's number counts its element's sites in the structure's order.", "Spin–orbit coupling is left out, which can move the gradients at and beside Pt. In our tests it moved some heavy elements' by next to nothing, and Bi's in Bi₂Se₃ by over half.", "At La1, La2, La3 and Mg, a coarser mesh of k-points may change the gradient by up to a quarter, or by 0.04 × 10²¹ V/m² where it is small.", "We haven't compared a gradient at Pt with measurement, so the known error doesn't cover it."], "values": {"sites": {"La1": {"Vzz_1e21_V_per_m2": -5.59, "asymmetry": 0.0, "isotope": "139La", "quadrupole_coupling_size_MHz": 27.8, "highest_NQR_line_MHz": 5.96}, "La2": {"Vzz_1e21_V_per_m2": -2.46, "asymmetry": 0.11, "isotope": "139La", "quadrupole_coupling_size_MHz": 12.3, "highest_NQR_line_MHz": 2.62}, "La3": {"Vzz_1e21_V_per_m2": -9.74, "asymmetry": 0.39, "isotope": "139La", "quadrupole_coupling_size_MHz": 48.5, "highest_NQR_line_MHz": 10.2}, "Mg": {"Vzz_1e21_V_per_m2": 0.29, "asymmetry": 0.0, "isotope": "25Mg", "quadrupole_coupling_size_MHz": 1.41, "highest_NQR_line_MHz": 0.423}, "Pt": {"Vzz_1e21_V_per_m2": 34.1, "asymmetry": 0.0, "Vzz_axis": "along ⟨111⟩"}}}, "structure": {"cell": {"a": 14.536}, "sites": [["La", "16e", 0.0969, 0.0969, 0.0969], ["La", "24f", 0.3133, 0, 0], ["La", "24g", 0.5588, 0.25, 0.25], ["Mg", "16e", 0.328, 0.328, 0.328], ["Pt", "16e", 0.8925, 0.8925, 0.8925]], "relaxed_in": "r²SCAN", "starting_structure": "a calculated one from the Alexandria database"}, "ground_state": {"method": "r²SCAN", "program": "dft", "energy_above_hull_meV_per_atom": 0, "magnetic_order": "none"}, "notes_on_the_results": {"notes": ["Among the atoms of Pt, Vzz lies along 4 different directions.", "By Löwdin's projections in the DFT code, Pt's d orbitals hold 8.91 electrons, and dxy + dx²−y² − (dxz + dyz)/2 − dz² is +0.01, with z along the axis of Vzz. These counts move charge from anions to cations, so they compare only between sites with like neighbours, and to about 0.03 electron. A positive imbalance makes Vzz more positive, but uneven p orbitals, which aren't counted, often outweigh it.", "The gradient at Pt is what is left of large parts that cancel."]}, "run_times": {"this_property": ["r²SCAN single point with electric field gradients (24 atoms, 7×7×7 k-mesh): 3.1 min on 4 vCPUs (Intel Xeon).", "r²SCAN single point with electric field gradients on a coarser k-mesh as a check (24 atoms, 5×5×5 k-mesh): 2.1 min on 4 vCPUs (Intel Xeon).", "r²SCAN single point (24 atoms, 5×5×5 k-mesh, spin-polarised): 2.5 min on 16 vCPUs (AMD EPYC).", "Together these used 60 vCPU-minutes."]}}